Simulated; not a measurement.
{"formula": "Bi2Ga4O9", "space_group": "Pbam", "property": "electronic permittivity and Born charges", "method": {"name": "HSE06 perturbation theory, with the ions held, on the structure from r²SCAN", "program": "dft", "known_error": "In our tests of HSE06 on 19 crystals without moments, the electronic permittivity was typically 2% from the measured one, and at worst 35% too low."}, "notes": ["Those differ slightly, which adds to the error of any difference between the runs, and can by itself fail a check.", "The indices and the reflectance, at normal incidence, hold well below the gap and above the vibrations, and the polarisability is by Clausius and Mossotti's relation. A single permittivity is a mean over directions, and the single index and the reflectance follow from the mean electronic permittivity. The principal indices are listed lowest first, and the birefringence is their spread.", "Tensors have x along a and y in the plane of a and b, and a Born tensor is that of the atom at its site's listed position, with a row for each direction of the field. An element's sites are numbered in the structure's order.", "The values leave out spin–orbit coupling.", "The remaining notes are on the crystal's structure and ground state.", "With spin–orbit coupling a gap in r²SCAN is usually too narrow, so it needn't be nearer the real one than the gap without."], "caution": "Some of these results are doubtful; see the notes after them.", "values": {"electronic_permittivity": 4.08, "refractive_index": 2.02, "principal_refractive_indices": [1.99, 2.02, 2.051], "birefringence": 0.061, "reflectance_below_the_gap": 0.114, "electronic_polarisability_Å3_per_formula_unit": 23.7, "electronic_permittivity_tensor": [[4.08, 0, 0], [0, 4.21, 0], [0, 0, 3.96]], "born_charges_e": [{"site": "Bi", "mean": 3.98, "tensor": [[4.06, 0.9, 0], [1.09, 4.63, 0], [0, 0, 3.24]]}, {"site": "Ga1", "mean": 3.25, "tensor": [[3.18, -0.26, 0], [-0.06, 3.1, 0], [0, 0, 3.46]]}, {"site": "Ga2", "mean": 3.09, "tensor": [[2.95, 0.19, 0], [0, 3.07, 0], [0, 0, 3.27]]}, {"site": "O1", "mean": -2.24, "tensor": [[-2.33, -0.89, 0], [-0.74, -2.46, 0], [0, 0, -1.91]]}, {"site": "O2", "mean": -2.54, "tensor": [[-1.97, -0.19, 0], [0.42, -3.87, 0], [0, 0, -1.77]]}, {"site": "O3", "mean": -2.14, "tensor": [[-2.48, -0.4, 0], [-0.49, -1.66, 0], [0, 0, -2.3]]}, {"site": "O4", "mean": -2.26, "tensor": [[-2.29, 0.03, 0.43], [0.22, -2.02, 0.42], [0.63, 0.44, -2.47]]}]}, "structure": {"cell": {"a": 7.965, "b": 8.311, "c": 5.906}, "sites": [["Bi", "4g", 0.1748, 0.3297, 0], ["Ga", "4e", 0, 0, 0.2582], ["Ga", "4h", 0.1492, 0.6632, 0.5], ["O", "2d", 0, 0.5, 0.5], ["O", "4g", 0.1473, 0.0685, 0], ["O", "4h", 0.1321, 0.0927, 0.5], ["O", "8i", 0.1301, 0.7929, 0.2433]], "relaxed_in": "r²SCAN", "starting_structure": "a calculated one from the Materials Project"}, "measured": ["The measured refractive index is 2.113, for light polarised along a, for 580 nm light, by the prism method, on a single crystal (Ottinger et al., Acta Crystallographica Section A, 2010). In this crystal's measurements the axes have been renamed where needed, so that they should be the calculated cell's. The papers may name them otherwise.", "The measured refractive index is 2.172, for light polarised along b, for 580 nm light, by the prism method, on a single crystal (Ottinger et al., Acta Crystallographica Section A, 2010). In this crystal's measurements the axes have been renamed where needed, so that they should be the calculated cell's. The papers may name them otherwise.", "The measured refractive index is 2.089, for light polarised along c, for 580 nm light, by the prism method, on a single crystal (Ottinger et al., Acta Crystallographica Section A, 2010). In this crystal's measurements the axes have been renamed where needed, so that they should be the calculated cell's. The papers may name them otherwise.", "An index that is measured with visible or near-infrared light lies above its long-wavelength limit, and the more so the nearer the light is to the gap."], "ground_state": {"method": "r²SCAN", "program": "dft", "energy_above_hull_meV_per_atom": 0, "magnetic_order": "none"}, "notes_on_the_results": {"notes": ["The field's k-mesh was a little too coarse. So HSE06's response is corrected by two thirds of the change that r²SCAN shows from that mesh to a converged one, since HSE06's electronic permittivity changed by about that share in our tests. Uncorrected, the mean electronic permittivity is 4.03.", "The structure's stability wasn't tested in HSE06. In r²SCAN a vibration at Γ is imaginary, at 39i cm⁻¹.", "The remaining notes are on the crystal's structure and ground state.", "The crystal's relaxation began in space group Pnma with 60 atoms in the primitive cell, and ended within 0.03 Å of the higher symmetry of space group Pbam.", "The ground state's band edges weren't searched for again with spin–orbit coupling, so its gap with that may be too wide.", "Without spin–orbit coupling, a wide gap in r²SCAN of an oxide of Bi is typically within about 10% of the measured edge of absorption."]}, "run_times": {"this_property": ["HSE06 single point (30 atoms, 8 k-points): 28 s on 16 vCPUs (AMD EPYC).", "HSE06 DFPT permittivity and Born charges with their ground state (30 atoms, 8 k-points): 16 min on 16 vCPUs (AMD EPYC).", "r²SCAN DFPT permittivity and Born charges with their ground state (30 atoms, 8 k-points): 77 s on 16 vCPUs (AMD EPYC).", "r²SCAN DFPT permittivity and Born charges with their ground state (30 atoms, 24 k-points, further k-points of its own for the field's response): 40 s on 16 vCPUs (AMD EPYC).", "Together these used 4.8 vCPU-hours."]}}